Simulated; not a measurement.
{"formula": "NaNb3Cl8", "space_group": "R-3m", "property": "magnetic ground state among collinear orders", "method": {"name": "r²SCAN", "program": "dft", "known_error": "On insulators without a U in our tests, it told rightly whether a magnet has a net moment or is an antiferromagnet in 124 of 135, missed measured ordered moments by 0.4 μB on average, and gave an order to 9 of 22 that really have none. Its competing phases and elements may have used one too. Put on one zero, their energies agreed within 0.13 meV per atom in nine of ten, but about one magnetic run in fifty ended in another state."}, "notes": ["The moments are spins alone, and a site's is that within a sphere whose radius is about 0.4 of its atom's shortest bond. That holds only a third to three quarters of a 4d or 5d ion's spin."], "caution": "Some of these results are doubtful; see the notes after them.", "structure": {"cell": {"a": 6.811, "c": 42.197}, "sites": [["Na", "3a", 0, 0, 0], ["Na", "3b", 0, 0, 0.5], ["Nb", "18h", 0.1347, 0.8653, 0.0882], ["Cl", "6c", 0, 0, 0.1324], ["Cl", "6c", 0, 0, 0.3903], ["Cl", "18h", 0.1648, 0.8352, 0.2122], ["Cl", "18h", 0.1646, 0.8354, 0.9524]], "relaxed_in": "r²SCAN", "starting_structure": "a calculated one from the Materials Cloud three-dimensional crystals database, as copied in the data set Massive Atomic Diversity"}, "values": {"magnetic_order": "antiferromagnetic", "kind_of_order_is_decided_in_this_method": true, "net_moment_μB_per_formula_unit": 0.0, "site_moments_μB": {"Nb": [0.43, -0.43, 0.22, -0.22]}, "list_of_orders": [{"order": "spins opposed in 2/3 of the Nb–Nb pairs at 2.73 Å, none at 4.06 Å and all at 7.03 Å", "energy_meV_per_magnetic_atom": -6.2}, {"order": "the ground state's order (spins opposed in 2/3 of the Nb–Nb pairs at 2.73 Å, 2/3 at 4.06 Å and 1/3 at 7.03 Å)", "energy_meV_per_magnetic_atom": -6.1}, {"order": "spins opposed in 2/3 of the Nb–Nb pairs at 2.73 Å, 2/3 at 4.06 Å and 2/3 at 7.03 Å", "energy_meV_per_magnetic_atom": -6.1}, {"order": "no moments", "energy_meV_per_magnetic_atom": 0}]}, "ground_state": {"method": "r²SCAN", "program": "dft", "energy_above_hull_meV_per_atom": 35}, "notes_on_the_results": {"notes": ["By their coarse meshes of k-points, the list's energies can be several meV off.", "Spins are parallel out to 6.81 Å, and opposed in all of the Nb–Nb pairs at 7.55 Å and in all at 8.09 Å. That leaves out the Nb atoms with smaller moments. The spins form alternating (001) layers, 6.6 to 7.4 Å apart.", "No state is clearly lower than this one, of those found from 11 collinear starts. The list's distances and energies, per magnetic atom, are from rougher runs with fewer k-points, on the structure relaxed from parallel spins. With the two compared states relaxed and with the full k-points, this state lies 10.7 meV per magnetic atom below the state without moments. The atoms that count as magnetic here are 1/3 of the Nb.", "In its magnetic order, a distortion shifts atoms by up to 0.02 Å, which is averaged out in the structure that is given.", "Without a U, the gap in r²SCAN of a compound with moments on an open d shell can be several times too narrow."]}}